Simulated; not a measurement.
{"material": "amorphous SiO₂/largely crystalline HfO₂ with an oxide layer of 75% Dy and 25% Zr", "family": "dipole layers between amorphous silica and largely crystalline hafnia", "design": {"dopant": "Dy", "codopant": "Zr", "share": 25}, "added_cations_1e14_per_cm2": {"Dy": 5.44, "Zr": 1.81}, "method": "Learned potentials made this structure. NEP89 quenched the two films, and PET-MAD relaxed them, and then, with every mass set to 25 u, melted the middle of the stack at 5000 K, held it at 3200 K for 4.5 ps, cooled it to 1400 K in 9 ps and then to 100 K, and relaxed it. r²SCAN in our DFT code at 500 eV (PAW, Γ point, dipole correction) then relaxed it for up to 12 steps, towards 0.12 eV/Å. Atoms tagged 0 stayed where the potentials put them, and those tagged 2 moved as one body. The undoped stacks' and crystalline oxides' values were calculated beforehand in our DFT code, with the same PAW files. A threshold shift is the vacuum step of a blank, which is the same stack with a layer of HfO₂, less this stack's. The learned potential is poor for open 4f shells, so it melted Y in place of Dy, and only the DFT relaxation tells the two apart. There Dy is trivalent, with its 4f electrons held in the core, so their levels are left out of the gap.", "check_against_measurements": "This method missed its check: for six elements, differences between mean shifts were 0.32 V off, where 0.25 was allowed and predicting no change gives 0.44. That supports a large change's direction, and not its size. The other quantities are unchecked. Measured with Dy alone, in other stacks: about −0.25 V from a 1 nm cap, of which an unknown share reached the interface (Van Elshocht et al., Journal of Vacuum Science and Technology B 27, 209, 2009). No measured shift was compared for Zr.", "limits": "There is no silicon channel, gate metal or fixed charge, and the layer was put at the interface by hand. The potentials have no explicit long-range electrostatics. PET-MAD's energies favour large dipoles more than r²SCAN's do, so it probably exaggerates differences between layers. The slab's free faces can set its gap. The melt's height is fixed by an assumed volume for each oxide, which the added thickness mostly repeats.", "note": "This is one small glass. Its step scatters from glass to glass by 0.6 to 1.2 V, depending on the layer, so only the mean of many is a prediction. A state's shares are as our DFT code divides it among the atoms, and another division would give other shares.", "caution": "Some of these results are doubtful; see the notes after them.", "zero_of_the_shifts": "The blank only adds HfO₂ to HfO₂, which should shift nothing, yet its vacuum step lies 0.26 ± 0.05 V from that of the stack with no layer, for an unknown cause. So the zero of these shifts is unsure by about that much, and those from the blank were mostly more negative than the measured ones.", "threshold_shift_of_all_cells_V": {"mean": -0.361, "standard_error": 0.074, "cells": 127, "mean_from_the_stack_with_no_layer": -0.1}, "r2SCAN": {"vacuum_step_hafnia_less_silica_eV": -1.092, "slab_gap_eV": 4.226, "highest_filled_state_shares": {"O": 0.94, "Si": 0.01, "Hf": 0.03, "Dy": 0.01, "Zr": 0.0}, "lowest_empty_state_shares": {"O": 0.36, "Si": 0.03, "Hf": 0.02, "Dy": 0.01, "Zr": 0.58}, "threshold_shift_V": -0.138, "largest_force_left_eV_per_angstrom": 0.207, "dopants": {"Dy": {"effective_coordination_number": 5.67, "oxygen_bond_angstrom": 2.291, "share_of_its_oxygens_on_Si": 0.63, "share_of_its_oxygens_on_Hf": 0.48}, "Zr": {"effective_coordination_number": 5.01, "oxygen_bond_angstrom": 2.082, "share_of_its_oxygens_on_Si": 0.55, "share_of_its_oxygens_on_Hf": 0.45}}, "Si_O_Si_bridges": 38, "oxygens_on_one_Si": 20, "O_O_bonds": 0}, "structure_from_the_learned_potentials": {"cell_angstrom": [10.5, 10.5, 29.0], "elements": "O Si O O Si Si O O O O O Si O Si O Si O O Si O O O O Si Si O Si O Si O Si O O O Si Si O O Si O O O Si O Si O Si Si Si O O O Si Si O O O Si O O O O O O O Si O O O O O O O O O Hf Hf O O O O O O O O Hf O O O O O O O Hf O O O O O O Hf Hf O O O O Hf O Hf Hf O O O Hf Hf O O O O Hf O O O Hf O Hf O O O Hf Hf Hf O Hf O Hf O Hf Hf Hf Hf O O Hf O O Dy Zr O Zr Dy O Dy O O Dy O Dy O Dy O O O O O", "tags": "100000110010011000101101101111001010101110010001001100001110001000001010212211122222122112221212211112211111122111121221112122222222221111221111111111111111111111111", "positions_angstrom": [[8.298, 9.453, 9.534], [5.124, 1.172, 6.121], [5.323, 3.706, 8.459], [8.865, 1.651, 5.824], [7.66, 2.62, 6.343], [10.136, 1.412, 6.794], [6.583, 1.538, 16.101], [6.222, 9.924, 11.227], [8.237, 4.099, 6.09], [4.528, 6.225, 8.465], [2.944, 8.758, 12.277], [8.641, 9.618, 7.951], [7.549, 8.554, 5.099], [7.8, 2.664, 10.998], [3.495, 0.276, 10.692], [0.167, 6.698, 8.485], [8.772, 8.165, 7.249], [3.753, 8.69, 8.926], [2.848, 9.971, 9.301], [9.89, 0.076, 7.672], [2.239, 2.525, 14.345], [7.443, 1.86, 12.382], [0.75, 8.021, 7.689], [2.175, 10.018, 11.601], [3.28, 8.416, 13.822], [2.434, 0.303, 7.984], [7.144, 8.813, 10.525], [1.311, 0.297, 12.651], [1.845, 3.736, 10.563], [3.141, 4.275, 9.751], [5.025, 7.752, 8.509], [9.002, 6.321, 5.28], [6.367, 2.039, 10.227], [10.246, 2.674, 7.822], [8.995, 9.558, 16.07], [6.013, 2.256, 8.656], [0.092, 9.305, 15.827], [3.163, 4.462, 7.061], [10.408, 2.748, 9.474], [2.074, 3.984, 12.127], [7.724, 7.886, 11.725], [3.552, 1.296, 5.74], [1.809, 5.321, 6.759], [3.301, 9.857, 14.649], [9.44, 5.14, 6.309], [1.423, 5.681, 8.312], [2.34, 0.419, 6.375], [3.093, 3.465, 13.365], [8.935, 7.883, 5.64], [7.305, 10.165, 7.226], [1.531, 9.55, 10.169], [4.2, 2.558, 12.527], [4.047, 4.688, 8.453], [1.264, 8.144, 6.14], [5.156, 1.198, 7.759], [0.493, 4.634, 6.039], [6.217, 7.86, 9.576], [7.92, 5.285, 14.789], [9.124, 2.095, 10.232], [9.471, 5.82, 7.786], [0.996, 1.225, 5.969], [10.416, 8.448, 5.236], [3.761, 4.669, 14.199], [2.024, 6.709, 5.893], [6.22, 2.295, 5.631], [6.49, 9.203, 6.178], [7.465, 2.416, 7.947], [5.609, 8.139, 7.033], [10.191, 7.0, 9.968], [2.268, 9.375, 5.852], [1.402, 2.228, 9.965], [5.518, 10.246, 5.443], [4.504, 5.023, 23.851], [2.881, 9.809, 18.963], [6.988, 10.272, 22.083], [8.463, 3.272, 23.47], [9.363, 6.677, 19.838], [8.494, 4.943, 19.714], [7.759, 3.693, 14.518], [1.738, 3.269, 22.084], [4.506, 8.521, 23.848], [6.985, 3.273, 22.088], [9.711, 3.281, 21.883], [4.506, 1.522, 23.848], [5.194, 6.897, 17.81], [5.873, 5.023, 22.378], [4.464, 10.274, 21.891], [5.604, 0.047, 18.049], [0.702, 3.092, 18.177], [1.738, 6.769, 22.087], [2.064, 1.517, 23.898], [9.758, 1.524, 23.836], [0.325, 8.508, 20.264], [0.625, 5.02, 22.37], [0.444, 10.215, 18.308], [7.318, 8.524, 23.899], [2.063, 5.017, 23.9], [1.088, 4.871, 16.445], [5.744, 9.1, 15.876], [5.795, 1.531, 20.254], [7.734, 1.667, 14.472], [0.628, 8.518, 22.367], [4.46, 6.774, 21.892], [5.583, 5.067, 20.311], [6.542, 6.08, 15.136], [8.427, 10.314, 17.456], [7.066, 1.658, 18.123], [2.534, 6.982, 19.598], [10.01, 3.539, 16.394], [0.628, 1.518, 22.367], [7.319, 1.521, 23.898], [8.409, 1.425, 19.722], [0.425, 1.481, 20.229], [9.49, 10.187, 19.693], [4.678, 3.324, 19.706], [2.064, 8.52, 23.898], [2.25, 7.364, 14.495], [6.987, 6.772, 22.088], [1.741, 10.27, 22.081], [1.621, 5.33, 18.371], [5.393, 8.525, 20.09], [8.314, 8.062, 16.135], [9.757, 5.025, 23.844], [1.808, 1.246, 18.473], [9.758, 8.521, 23.839], [8.464, 6.77, 23.471], [4.458, 3.278, 21.893], [9.711, 6.773, 21.882], [7.316, 5.022, 23.901], [3.209, 3.268, 23.477], [8.465, 10.271, 23.468], [5.876, 1.522, 22.376], [9.714, 10.273, 21.882], [3.211, 10.268, 23.474], [2.794, 0.988, 16.739], [9.614, 3.216, 19.685], [3.325, 1.747, 19.633], [4.498, 6.629, 19.632], [3.21, 6.768, 23.477], [5.876, 8.523, 22.376], [4.56, 10.429, 19.799], [8.668, 3.0, 17.763], [8.316, 8.416, 19.483], [1.537, 8.389, 18.561], [5.799, 3.118, 18.153], [0.509, 4.991, 20.123], [8.938, 6.047, 11.388], [5.36, 1.053, 12.024], [0.249, 4.234, 10.186], [4.812, 0.28, 15.836], [0.408, 6.939, 15.743], [4.744, 7.702, 13.912], [6.964, 8.103, 14.117], [5.748, 0.64, 13.931], [2.214, 7.103, 17.107], [6.703, 8.483, 17.79], [9.785, 1.946, 15.203], [1.358, 0.684, 14.781], [9.122, 5.305, 15.93], [4.25, 6.215, 15.527], [7.819, 4.236, 11.062], [10.494, 6.86, 18.176], [8.602, 6.218, 13.609], [3.435, 4.68, 18.816], [8.326, 10.174, 14.686]]}, "structure_after_r2SCAN": {"cell_angstrom": [10.5, 10.5, 29.0], "elements": "O Si O O Si Si O O O O O Si O Si O Si O O Si O O O O Si Si O Si O Si O Si O O O Si Si O O Si O O O Si O Si O Si Si Si O O O Si Si O O O Si O O O O O O O Si O O O O O O O O O Hf Hf O O O O O O O O Hf O O O O O O O Hf O O O O O O Hf Hf O O O O Hf O Hf Hf O O O Hf Hf O O O O Hf O O O Hf O Hf O O O Hf Hf Hf O Hf O Hf O Hf Hf Hf Hf O O Hf O O Dy Zr O Zr Dy O Dy O O Dy O Dy O Dy O O O O O", "tags": "100000110010011000101101101111001010101110010001001100001110001000001010212211122222122112221212211112211111122111121221112122222222221111221111111111111111111111111", "positions_angstrom": [[8.347, 9.404, 9.53], [5.124, 1.172, 6.121], [5.323, 3.706, 8.459], [8.865, 1.651, 5.824], [7.66, 2.62, 6.343], [10.136, 1.412, 6.794], [7.069, 1.183, 15.768], [6.291, 9.799, 11.152], [8.237, 4.099, 6.09], [4.528, 6.225, 8.465], [3.293, 8.656, 12.071], [8.641, 9.618, 7.951], [7.549, 8.554, 5.099], [7.805, 2.588, 10.94], [3.563, 0.265, 10.614], [0.167, 6.698, 8.485], [8.772, 8.165, 7.249], [3.753, 8.69, 8.926], [2.863, 9.97, 9.275], [9.89, 0.076, 7.672], [1.768, 2.516, 14.433], [7.479, 1.763, 12.303], [0.75, 8.021, 7.689], [2.362, 9.88, 11.556], [3.585, 8.054, 13.559], [2.434, 0.303, 7.984], [7.216, 8.681, 10.48], [1.516, 0.095, 12.652], [1.893, 3.632, 10.575], [3.145, 4.247, 9.752], [5.025, 7.752, 8.509], [9.002, 6.321, 5.28], [6.349, 1.977, 10.213], [10.246, 2.674, 7.822], [9.409, 9.176, 15.681], [6.013, 2.256, 8.656], [0.491, 8.924, 15.396], [3.163, 4.462, 7.061], [10.436, 2.707, 9.468], [2.188, 3.733, 12.14], [7.818, 7.69, 11.619], [3.552, 1.296, 5.74], [1.809, 5.321, 6.759], [3.619, 9.387, 14.547], [9.44, 5.14, 6.309], [1.423, 5.681, 8.312], [2.34, 0.419, 6.375], [2.982, 3.146, 13.506], [8.935, 7.883, 5.64], [7.305, 10.165, 7.226], [1.594, 9.487, 10.169], [3.975, 1.959, 12.905], [4.047, 4.688, 8.453], [1.264, 8.144, 6.14], [5.156, 1.198, 7.759], [0.493, 4.634, 6.039], [6.259, 7.784, 9.524], [8.485, 4.931, 14.554], [9.151, 2.032, 10.196], [9.471, 5.82, 7.786], [0.996, 1.225, 5.969], [10.416, 8.448, 5.236], [3.866, 4.228, 14.273], [2.024, 6.709, 5.893], [6.22, 2.295, 5.631], [6.49, 9.203, 6.178], [7.465, 2.416, 7.947], [5.609, 8.139, 7.033], [10.256, 7.027, 9.963], [2.268, 9.375, 5.852], [1.426, 2.167, 9.918], [5.518, 10.246, 5.443], [5.164, 4.643, 23.382], [3.526, 9.468, 18.424], [7.648, 9.892, 21.615], [9.123, 2.892, 23.002], [9.999, 6.307, 19.384], [9.133, 4.579, 19.247], [8.679, 3.312, 14.271], [2.398, 2.889, 21.616], [5.166, 8.141, 23.379], [7.645, 2.893, 21.619], [10.37, 2.901, 21.414], [5.166, 1.142, 23.38], [5.766, 6.47, 17.399], [6.533, 4.643, 21.909], [5.123, 9.894, 21.422], [6.194, -0.316, 17.651], [1.342, 2.728, 17.704], [2.398, 6.389, 21.618], [2.724, 1.137, 23.43], [10.418, 1.144, 23.368], [0.987, 8.175, 19.788], [1.285, 4.639, 21.901], [1.07, 9.886, 17.797], [7.978, 8.143, 23.43], [2.723, 4.637, 23.431], [1.529, 4.605, 16.053], [6.131, 8.618, 15.608], [6.445, 1.158, 19.781], [8.22, 1.233, 14.218], [1.288, 8.138, 21.899], [5.12, 6.394, 21.424], [6.211, 4.69, 19.855], [7.006, 5.58, 14.722], [8.94, 9.924, 17.098], [7.698, 1.302, 17.754], [3.13, 6.615, 19.125], [10.582, 3.145, 15.79], [1.288, 1.138, 21.898], [7.979, 1.141, 23.429], [9.072, 1.049, 19.326], [1.088, 1.11, 19.774], [10.12, 9.799, 19.217], [5.304, 2.973, 19.24], [2.724, 8.14, 23.43], [2.482, 6.985, 14.018], [7.647, 6.392, 21.62], [2.401, 9.89, 21.613], [2.204, 4.96, 17.903], [6.002, 8.14, 19.617], [8.763, 7.669, 15.812], [10.416, 4.644, 23.375], [2.403, 0.943, 18.102], [10.418, 8.141, 23.37], [9.124, 6.39, 23.003], [5.118, 2.897, 21.424], [10.371, 6.393, 21.414], [7.976, 4.642, 23.432], [3.869, 2.888, 23.008], [9.124, 9.89, 23.0], [6.535, 1.141, 21.908], [10.374, 9.893, 21.414], [3.87, 9.888, 23.006], [3.39, 0.783, 16.324], [10.248, 2.859, 19.187], [3.959, 1.374, 19.234], [5.076, 6.231, 19.209], [3.87, 6.388, 23.008], [6.536, 8.142, 21.908], [5.149, 10.078, 19.363], [9.32, 2.576, 17.321], [8.944, 8.038, 19.09], [2.182, 8.034, 18.071], [6.469, 2.801, 17.734], [1.134, 4.621, 19.657], [9.082, 5.855, 11.25], [5.421, 0.852, 12.008], [0.286, 4.174, 10.244], [5.244, -0.14, 15.595], [0.755, 6.58, 15.353], [5.04, 7.31, 13.613], [7.284, 7.73, 13.888], [6.036, 0.194, 13.732], [2.857, 6.753, 16.622], [7.229, 8.108, 17.479], [10.095, 1.238, 15.031], [1.714, 0.266, 14.745], [9.588, 4.986, 15.763], [4.659, 5.897, 15.312], [7.776, 4.159, 10.95], [11.129, 6.551, 17.73], [9.204, 5.927, 13.428], [4.035, 4.303, 18.359], [8.616, 9.698, 14.321]]}, "notes_on_the_results": {"known_limit": "Where our DFT code holds a lanthanide's 4f shell in the core, it uses pslibrary's PAW files with an added f projector. That projector was set by agreement with VASP, so a repeat in VASP isn't wholly independent. "}, "run_times": ["melt and quench of 2 cells with the learned potential PET-MAD, 64 runs (165 atoms): 3,005 to 5,240 s each on 4 vCPUs (AMD EPYC).", "r²SCAN relaxation in our DFT code, 128 runs (165 atoms): 149 to 958 s each on 16 vCPUs (AMD EPYC, Intel Xeon).", "HSE06 single point in our DFT code, 4 runs (165 atoms): 611 to 1,019 s each on 16 vCPUs (AMD EPYC, Intel Xeon)."]}